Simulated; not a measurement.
{"fragment": "CH3NCH2", "formula": "C2H5N", "face": "Ni(111)", "about": "Part of a network of reactions for the thermal atomic layer deposition of Ni on itself. The slab was cut from the crystal at rev-vdW-DF2's lattice (a = 3.497 Å), and is 6.1 Å thick, with its lowest 50% of atoms held. It's a magnet in rev-vdW-DF2, with up to 0.7 μB on an atom, and the learned potentials that proposed its structures take no spin. In rev-vdW-DF2's tests of this slab with Cl, CO and an adatom, a finer k-mesh than the energies' moved an energy of adsorption by up to 0.01 eV (0.8%), a wider cell (where the site was the same) by 0.007 eV (0.4%), and more held layers by 0.01 eV (0.6%), where the percentages are of those energies' mean size. r²SCAN+rVV10 makes the clean slab a stronger magnet than rev-vdW-DF2 does (0.81 μB an atom against 0.65), and can stand apart on it: counted from CH₄ and H₂, it puts a C atom 0.48 eV higher, against at most 0.13 on the pure metals without spin.", "method": "Plane-wave PAW DFT. rev-vdW-DF2 made the structures and vibrations, from starts that learned potentials proposed, and r²SCAN+rVV10, optB88-vdW and RPBE are single points on those structures. optB88-vdW is close kin to rev-vdW-DF2, so their agreement shows little, and RPBE has no dispersion, so it binds large fragments too weakly. A star marks what is adsorbed. Each fragment is alone in its cell on a clean face, where a film that grows is crowded and rough. Energies are electronic, with no zero-point energy unless they say so. The slab is Ni64, with its lowest 32 atoms held, in a cell of 0.85 nm² by 22.5 Å, with a dipole correction. Its k-mesh is 2×2 shifted for structures and 3×3 shifted for energies, which are extrapolated from a Gaussian smearing of 0.2 eV. Each energy had a search for lower electronic states. rev-vdW-DF2's also tested for a magnet, and the other methods have spin only where it found one. Free molecules and solids were relaxed in rev-vdW-DF2 too, in cells and meshes of their own, and each method has one cutoff for them and the slab. Atoms count as bonded within 1.22 times the sum of their covalent radii plus 0.1 Å, and hollows of different stacking aren't told apart. Wavenumbers are with the slab held still, so by the reduced mass the stretch of a bond to one of its atoms is too low, by up to about half where that atom is much the lighter.", "search": "The learned potential PET-MAD relaxed 112 starts, which were made by docking it at random sites. It then tried 64 changes to the lowest. Another learned potential relaxed 144 more starts. DFT relaxed 2 of the proposed structures.", "known_errors": ["Against 9 binding energies of H, O and small molecules on Ru, Rh and Ir, derived from measurements, the mean absolute error was 0.33 eV (29% of the mean size) in rev-vdW-DF2, 0.49 (43%) in r²SCAN+rVV10, 0.33 (29%) in optB88-vdW and 0.29 (25%) in RPBE. In rev-vdW-DF2, all of them were too strong. RPBE's error is mostly that of NH₃ and two alkanes, which it binds too weakly or not at all. In rev-vdW-DF2, 7 differences between them of over 0.2 eV (0.61 on average) were 25% off, and 100% had the right sign. So rev-vdW-DF2 missed our pass mark (0.2 eV and 25%, with differences under 50% off and 85% right in sign). Trends between faces are barely tested. No measured case had a halogen, a precursor or a large ligand, or was on Mo or a compound.", "A random 75 early fragments were searched again, about three times as hard and from another seed. In rev-vdW-DF2 that found a state over 0.1 eV lower (3% of a mean formation energy) in 6 of them, by at most 0.8 eV. The larger ones among them had had about 50 to 65 starts on PET-MAD, where later ones have 112."], "adsorption_energy_eV": {"reaction": "CH3NCH2(g) → CH3NCH2*", "rev-vdW-DF2": -1.33, "r²SCAN+rVV10": -1.51, "optB88-vdW": -1.32, "RPBE": -0.26, "range": "1.25 eV, 113% of their mean size (0.19 eV without RPBE)", "signs": "agree"}, "formation_energy_eV": {"reaction": "2 CH4(g) + NH3(g) → CH3NCH2* + 3 H2(g)", "rev-vdW-DF2": 1.77, "r²SCAN+rVV10": 1.98, "optB88-vdW": 1.73, "RPBE": 3.06, "range": "1.33 eV, 62% of their mean size (0.25 eV without RPBE)", "signs": "agree"}, "desorption": {"about": "Whole, by detailed balance with an ideal gas, assuming that every collision sticks with no barrier, on 15 sites a nm². It may react sooner. The adsorbate's atoms vibrate harmonically on a rigid slab, with imaginary modes and those under 50 cm⁻¹ raised to that, which understates the entropy of what is loosely bound.", "°C": [200, 300, 400], "rev-vdW-DF2_zero_point_change_on_adsorbing_eV": 0.02, "free_energy_of_adsorption_at_10_Pa_eV": {"rev-vdW-DF2": [-0.01, 0.26, 0.53], "r²SCAN+rVV10": [-0.19, 0.08, 0.35], "optB88-vdW": [0.01, 0.28, 0.54]}, "log10_rate_constant_per_s": {"rev-vdW-DF2": [4.0, 6.3, 8.0], "r²SCAN+rVV10": [2.1, 4.8, 6.6], "optB88-vdW": [4.2, 6.5, 8.1], "range": [2.1, 1.7, 1.5]}, "unbound_at_this_structure_or_too_weakly_bound_for_a_rate_in": ["RPBE"]}, "in_rev-vdW-DF2": {"bonded": "C to 1 Ni; N to 2 Ni", "bonds_to_the_slab_Å": {"C1–Ni(s)": [1.94], "N4–Ni(s)": [1.92, 1.92]}, "own_bonds_Å": {"C1–H2": 1.1, "C1–H3": 1.1, "C1–N4": 1.44, "N4–C5": 1.47, "C5–H6": 1.1, "C5–H7": 1.1, "C5–H8": 1.1}, "bader_charge_e": -0.4, "bader_charges_e": {"C1": 0.18, "H2": 0.02, "H3": 0.02, "N4": -0.98, "C5": 0.32, "H6": 0.02, "H7": 0.02, "H8": 0.02}, "work_function_eV": {"clean": 5.33, "with_it": 4.6}, "d_band_centre_of_the_bonded_atoms_when_clean_eV": -1.46, "moment_of_the_cell_μB": {"clean": 41.45, "with_it": 40.55}, "largest_move_of_a_slab_atom_Å": 0.13, "wavenumbers_cm-1": "110 144 146 221 244 336 406 551 563 885 1009 1049 1056 1104 1152 1378 1404 1405 1425 2878 2893 2937 2962 2975", "poses_and_their_eV_above_it_on_the_structures_mesh": [["C to 2 Ni; H to 1 Ni; N to 2 Ni", 0.0], ["C to 1 Ni; N to 2 Ni", 0.0]], "structure_Å": "C1 0.00 0.00 1.89; H2 -0.91 -0.33 2.42; H3 0.91 -0.33 2.43; N4 0.00 1.41 1.59; C5 0.01 2.31 2.75; H6 0.02 3.36 2.43; H7 0.90 2.11 3.37; H8 -0.90 2.13 3.37; Ni(s) 0.00 -0.64 0.07; Ni(s) -1.23 1.60 0.12; Ni(s) 1.22 1.60 0.12"}, "run_times": ["a search for a fragment's poses with the learned potential PET-MAD (72 atoms): 589 s on 16 vCPUs (Intel Xeon).", "relaxations with a learned potential, and not DFT (72 atoms): 21 s on one shared H100.", "rev-vdW-DF2 relaxation of a slab, 3 runs (64 to 72 atoms): 78 to 241 s each on 16 vCPUs (AMD EPYC).", "rev-vdW-DF2 single point on a slab, with a search for lower electronic states, 4 runs (64 to 72 atoms): 145 to 329 s each on 16 vCPUs (AMD EPYC, Intel Xeon).", "r²SCAN+rVV10 single point on a slab, with a search for lower electronic states, 2 runs (64 to 72 atoms): 550 to 841 s each on 16 vCPUs (Intel Xeon).", "optB88-vdW single point on a slab, with a search for lower electronic states, 2 runs (64 to 72 atoms): 158 to 164 s each on 16 vCPUs (AMD EPYC).", "RPBE single point on a slab, with a search for lower electronic states, 2 runs (64 to 72 atoms): 208 to 316 s each on 16 vCPUs (AMD EPYC, Intel Xeon).", "rev-vdW-DF2 force constants of an adsorbate by finite differences in the DFT code, 2 runs (72 atoms): 672 to 1,031 s each on 16 vCPUs (AMD EPYC, Intel Xeon)."]}